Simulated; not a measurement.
{"title": "On β-ZrF₄(-111), SiCl₄ hands one Cl to one Zr atom, and leaves with one of the surface's halogen atoms", "sort": "barrier of a ligand exchange", "process": "A model of a step in thermal atomic layer etching. Materials and reagents are varied systematically, so this pair needn't be a known or workable etch.", "equation": "F* + SiCl₄ → Cl* + SiFCl₃", "notation": "A star marks what is bound to the surface. Each gas is the one written molecule, though some would condense or form dimers, as those of Al and Ga do strongly.", "surface": "β-ZrF₄(-111). The reacting atom is one of the top Zr atoms, chosen for its low coordination. It starts with 6 F as neighbours, of which 1 F is terminal. Only paths that hand the ligand to that atom were searched.", "series": [{"series": "On fluorides and fluorinated surfaces, SiCl₄ hands one Cl to a metal atom, and leaves with one of the surface's halogen atoms", "what_changes": "the surface", "here": "β-ZrF₄(-111)"}, {"series": "On surfaces of ZrF₄, SiCl₄ hands one Cl to a metal atom, and leaves with one of the surface's halogen atoms", "what_changes": "the face or the site", "here": "β-ZrF₄(-111)"}, {"series": "On β-ZrF₄(-111), a reagent hands one Cl to one Zr atom, and leaves with one of the surface's halogen atoms", "what_changes": "the reagent", "here": "SiCl₄"}, {"series": "On β-ZrF₄(-111), MCl₄ hands one Cl to one Zr atom, and leaves with one of the surface's halogen atoms", "what_changes": "the central atom M", "here": "Si"}, {"series": "On β-ZrF₄(-111), a compound of Si hands one Cl to one Zr atom, and leaves with one of the surface's halogen atoms", "what_changes": "the ligands that stay", "here": "SiCl₄"}, {"series": "On β-ZrF₄(-111), SiL₄ hands one L to one Zr atom, and leaves with one of the surface's halogen atoms", "what_changes": "the ligand L", "here": "Cl"}], "method": {"slab": "The slab was cut from the crystal, at r²SCAN+rVV10's lattice, as a stoichiometric and nonpolar one whose ending the learned potential PET-MAD chose. Both its sides were relaxed in r²SCAN+rVV10 before its lowest atoms were held. For this record DFT relaxed all but the 40 held atoms of the slab's 135 (Zr₂₇F₁₀₈), in a periodic cell of 12.59 by 15.35 Å at 112° (1.80 nm²) that is 27.5 Å high.", "dft": "Plane-wave PAW DFT, with a cutoff of 570 eV (around which the plane waves fade out), the Γ point alone, Gaussian smearing of 0.02 eV and a dipole correction. Each gas is one molecule in a box, at the same cutoff. Structures were converged on r²SCAN+rVV10's own forces, to 0.03 eV/Å unless a doubt says otherwise, by our optimiser, in which a learned potential only chooses the next point. Each energy is then a single point with a search for lower electronic states, magnetic ones included. The values in HSE06-D3(BJ), rev-vdW-DF2, RPBE and ωB97M-V are such single points on r²SCAN+rVV10's structures, and not those methods' own minima or saddles. RPBE has no dispersion term, so can put a state that dispersion binds, as it does a large adsorbed molecule, far too high.", "search": "Paths were searched with the potential PET-MAD (PET-MAD-S 1.6, learned from r²SCAN without spin), with D3(BJ) added. From 60 choices of reacting atoms it relaxed 222 poses with the bonds half made, tried to climb from 35 of them to saddles, and drove the bonds from 20 other starts, and found 46 paths, repeats included. The choices were of these sorts: Si goes to a terminal F of the same Zr atom; Si goes to a terminal F that isn't bonded to that Zr atom; Si goes to a bridging F of the same Zr atom. 4 of the lowest paths were then tried in DFT. The record gives one that runs downhill from the gas if there is one, and otherwise the lowest, preferring those without side reactions. Each saddle has a negative curvature in DFT, and was followed down on both sides. A lower path, or another reaction altogether, may exist. Any barrier between the gas and the path's start wasn't searched for in DFT. Where a path's products lie above its saddle, it was ranked mostly by their energy in the potential. The potential also searched for deeper bound states, from about 30 starts in which the ligand had already passed. By the potential, none was deep enough for its rise to the products to exceed the path's largest.", "zero_point_terms": "They are harmonic, from the vibrations of 12 atoms at and around the reacting bonds, with all the others held.", "warnings": "The optimiser's points go through the program's interface for dynamics, which can warn of a trajectory's energy whenever the search jumps to an unrelated structure. A real change of electronic state at a given structure shows against its single point, and is then listed as a doubt."}, "known_errors": ["This sort missed our check against the temperatures at which chlorosilanes begin to exchange Cl for F on fluoride powders, which tests only an order. Over 14 cases, the path's highest point over the free reagent in r²SCAN+rVV10 put 16 of 22 like pairs (73%) in the measured order, where the mark was 75% and chance gives 50%. No other reagent or sort of surface was tested. Si(CH₃)₄, which doesn't react, lay above SiCl₄ on 5 of the 5 fluorides that have both values, where the mark was 5 of 6. No single step's measured barrier was found.", "A search with twice the effort and another seed led DFT to a highest saddle or a product over 0.1 eV lower in 8 of 28 repeated cases (by up to 1.19 eV), and to another sort of outcome in 3. On bare oxides alone, it found a lower one in 4 of 7. A finer k-mesh changed 14 cases' energies by 0.003 eV on average (0.4% of their mean size), and by at most 0.01.", "Molecules and crystals passed our check of the changes between like cases, against measured or tabulated enthalpies, which include the vibrations that these energies lack. r²SCAN+rVV10's mean errors, with their shares of the enthalpies' mean size, were 0.17 eV (5%) for 19 sublimations of halides, 0.10 eV (9%) for 13 gaseous dimers and adducts, 0.31 eV (33%) for 9 gas reactions that each exchange two to four F for Cl (half of it from InF₃ alone) and 0.33 eV (35%) for 4 reactions that form gaseous acetylacetonates. In the first two groups its values mostly lie above the enthalpies. On r²SCAN+rVV10's structures the four shares were 4, 8, 50 and 52% in HSE06-D3(BJ); 11, 10, 39 and 46% in rev-vdW-DF2; 43, 42, 41 and 53% in RPBE; 4, 5, 35 and 24% in ωB97M-V.", "Energies are electronic ones, extrapolated to no smearing, with no zero-point, thermal or entropy terms and no spin–orbit coupling. They hold for this slab and coverage, and the slab's size wasn't varied for this case."], "reacting_bonds": {"site_and_mechanism": "Si goes to a terminal F of the same Zr atom", "bonds_to_form": ["Cl137–Zr17", "Si136–F112"], "bonds_to_break": ["Si136–Cl137"], "bonds_free_to_break_or_stay": ["F112–Zr17"]}, "outcome": "One saddle was found on the path.", "values": [{"quantity": "barrier", "definition": "The energy of the saddle less that of the adsorbed complex. The path itself starts 0.11 eV above the latter, and no barrier between those two was calculated.", "eV": {"r²SCAN+rVV10": 0.97, "HSE06-D3(BJ)": 1.03, "rev-vdW-DF2": 0.98, "RPBE": 0.93, "ωB97M-V": 1.03}, "agreement": "The slab's 4 methods with dispersion span 0.06 eV, or 6% of r²SCAN+rVV10's value.", "zero_point_term_to_add_eV": {"r²SCAN+rVV10": 0.01}}, {"quantity": "saddle's energy from the gas", "definition": "The energy of the saddle less that of the reactants apart. It's negative where the saddle lies below the gas's level.", "eV": {"r²SCAN+rVV10": 0.42, "HSE06-D3(BJ)": 0.45, "rev-vdW-DF2": 0.58, "RPBE": 1.38, "ωB97M-V": 0.47}, "agreement": "The slab's 4 methods with dispersion agree on the sign, and span 0.16 eV, or 38% of r²SCAN+rVV10's value. RPBE, without dispersion, has the same sign as r²SCAN+rVV10.", "zero_point_term_to_add_eV": {"r²SCAN+rVV10": 0.03}}, {"quantity": "reverse barrier", "definition": "The energy of the saddle less that of the path's end.", "eV": {"r²SCAN+rVV10": 1.1, "HSE06-D3(BJ)": 1.13, "rev-vdW-DF2": 1.06, "RPBE": 1.16, "ωB97M-V": 1.12}, "agreement": "The slab's 4 methods with dispersion span 0.07 eV, or 6% of r²SCAN+rVV10's value.", "zero_point_term_to_add_eV": {"r²SCAN+rVV10": 0.0}}, {"quantity": "largest rise", "definition": "Each method's own largest rise from one state to a later one, between the reactants and the products, among the states that it calculated. In r²SCAN+rVV10 it's from the adsorbed complex to the saddle.", "eV": {"r²SCAN+rVV10": 0.97, "HSE06-D3(BJ)": 1.03, "rev-vdW-DF2": 0.98, "RPBE": 1.38, "ωB97M-V": 1.03}, "agreement": "The slab's 4 methods with dispersion span 0.06 eV, or 6% of r²SCAN+rVV10's value.", "zero_point_term_to_add_eV": {"r²SCAN+rVV10": 0.01}}, {"quantity": "adsorption energy", "definition": "The energy of the adsorbed complex less that of the reactants apart. It's negative where the gas binds, before it reacts. Only places near the reacting sites were searched.", "eV": {"r²SCAN+rVV10": -0.55, "HSE06-D3(BJ)": -0.59, "rev-vdW-DF2": -0.39, "RPBE": 0.45, "ωB97M-V": -0.56}, "agreement": "The slab's 4 methods with dispersion agree on the sign, and span 0.20 eV, or 36% of r²SCAN+rVV10's value. RPBE, without dispersion, has the opposite sign to r²SCAN+rVV10.", "zero_point_term_to_add_eV": {"r²SCAN+rVV10": 0.02}}, {"quantity": "reaction energy", "definition": "The energy of the products apart less that of the reactants apart. It's negative where the step releases energy. The surface after was relaxed from this path's end, and may not be in its lowest form.", "eV": {"r²SCAN+rVV10": -0.27, "HSE06-D3(BJ)": -0.24, "rev-vdW-DF2": -0.19, "RPBE": -0.11, "ωB97M-V": -0.23}, "agreement": "The slab's 4 methods with dispersion agree on the sign, and span 0.08 eV, or 30% of r²SCAN+rVV10's value. RPBE, without dispersion, has the same sign as r²SCAN+rVV10.", "zero_point_term_to_add_eV": {"r²SCAN+rVV10": 0.01}}, {"quantity": "reaction energy before anything leaves", "definition": "The energy of the path's end less that of the reactants apart.", "eV": {"r²SCAN+rVV10": -0.68, "HSE06-D3(BJ)": -0.69, "rev-vdW-DF2": -0.48, "RPBE": 0.23, "ωB97M-V": -0.65}, "agreement": "The slab's 4 methods with dispersion agree on the sign, and span 0.21 eV, or 31% of r²SCAN+rVV10's value. RPBE, without dispersion, has the opposite sign to r²SCAN+rVV10.", "zero_point_term_to_add_eV": {"r²SCAN+rVV10": 0.03}}, {"quantity": "desorption energy of what leaves", "definition": "The energy of the products apart less that of the path's end. It includes the surface's relaxation afterwards, and no barrier to it was searched for.", "eV": {"r²SCAN+rVV10": 0.41, "HSE06-D3(BJ)": 0.45, "rev-vdW-DF2": 0.29, "RPBE": -0.34, "ωB97M-V": 0.42}, "agreement": "The slab's 4 methods with dispersion agree on the sign, and span 0.16 eV, or 39% of r²SCAN+rVV10's value. RPBE, without dispersion, has the opposite sign to r²SCAN+rVV10.", "zero_point_term_to_add_eV": {"r²SCAN+rVV10": -0.01}}], "rate_constants": {"about": "log₁₀ of rates in s⁻¹ over one saddle at one site, by harmonic transition-state theory. Each takes its method's energies, and r²SCAN+rVV10's quantum vibrations of the atoms that the zero-point terms cover, with those under 50 cm⁻¹ raised to that. The spread is that of the methods with dispersion. It isn't the whole error, since tunnelling, other paths, anharmonic motion and the other atoms' entropy are left out. None is given where a barrier is too low for the theory, or from a molecule that the method binds by under 3kT. They haven't been checked against measurements, and aren't rates of growth or etching.", "tables": [{"of": "From the gas over the saddle. It's for a free site and an ideal gas at 1 Torr, and holds while adsorbed molecules mostly desorb again. None is given where they would mostly fill the site.", "rates": [{"celsius": 150, "log10_per_second": {"r²SCAN+rVV10": -5.5, "HSE06-D3(BJ)": -5.8, "rev-vdW-DF2": -7.4, "RPBE": -17.0, "ωB97M-V": -6.1}, "spread_in_decades": 1.9}, {"celsius": 250, "log10_per_second": {"r²SCAN+rVV10": -4.4, "HSE06-D3(BJ)": -4.6, "rev-vdW-DF2": -5.9, "RPBE": -13.6, "ωB97M-V": -4.8}, "spread_in_decades": 1.5}, {"celsius": 350, "log10_per_second": {"r²SCAN+rVV10": -3.6, "HSE06-D3(BJ)": -3.8, "rev-vdW-DF2": -4.9, "RPBE": -11.3, "ωB97M-V": -4.0}, "spread_in_decades": 1.3}]}, {"of": "From the adsorbed complex over the saddle. The molecule can desorb instead, so this doesn't rank gases by how readily they react.", "rates": [{"celsius": 150, "log10_per_second": {"r²SCAN+rVV10": -0.3, "HSE06-D3(BJ)": -1.1, "rev-vdW-DF2": -0.4, "RPBE": null, "ωB97M-V": -1.1}, "spread_in_decades": 0.8}, {"celsius": 250, "log10_per_second": {"r²SCAN+rVV10": 1.9, "HSE06-D3(BJ)": 1.3, "rev-vdW-DF2": 1.8, "RPBE": null, "ωB97M-V": 1.3}, "spread_in_decades": 0.6}, {"celsius": 350, "log10_per_second": {"r²SCAN+rVV10": 3.4, "HSE06-D3(BJ)": 2.8, "rev-vdW-DF2": 3.3, "RPBE": null, "ωB97M-V": 2.8}, "spread_in_decades": 0.6}]}, {"of": "Backwards from the path's end over the saddle. The molecule can desorb instead, so this doesn't rank gases by how readily they react.", "rates": [{"celsius": 150, "log10_per_second": {"r²SCAN+rVV10": -2.0, "HSE06-D3(BJ)": -2.4, "rev-vdW-DF2": -1.5, "RPBE": null, "ωB97M-V": -2.2}, "spread_in_decades": 0.9}, {"celsius": 250, "log10_per_second": {"r²SCAN+rVV10": 0.5, "HSE06-D3(BJ)": 0.2, "rev-vdW-DF2": 0.9, "RPBE": null, "ωB97M-V": 0.4}, "spread_in_decades": 0.7}, {"celsius": 350, "log10_per_second": {"r²SCAN+rVV10": 2.2, "HSE06-D3(BJ)": 1.9, "rev-vdW-DF2": 2.5, "RPBE": null, "ωB97M-V": 2.1}, "spread_in_decades": 0.6}]}]}, "states": {"about": "All of these are r²SCAN+rVV10's, unless a key names another method. An atom's number is its place in the cell, and a bonded neighbour is any atom within about 1.3 times the sum of the covalent radii, which at a saddle can be a mere contact. Energies count from the surface before the step, with any arriving gas far away. An imaginary wavenumber is from DFT's curvature along a direction that the optimiser's model gave, so its size is a lower limit. A slab's gap and edges are those of the whole thin slab at its k-points, surface states and underside included, so they aren't the material's own. Where a molecule has no bound empty level, its LUMO is a state of its box. The dipole is the whole cell's, and is positive where its positive end is on top.", "in_order": [{"state": "the surface before the step", "is": "a minimum", "lengths_Å": {"F112–Zr17": 1.88}, "bonded_neighbours_Å": {"Zr17": "F112 1.88, F49 1.99, F70 2.06, F61 2.09, F73 2.10, F77 2.11", "F112": "Zr17 1.88"}, "bader_charges_e": {"Zr17": 2.89, "F112": -0.66}, "gap_eV": {"r²SCAN+rVV10": 5.53, "HSE06-D3(BJ)": 7.03}, "band_edges_from_the_vacuum_eV": {"r²SCAN+rVV10": {"highest_filled": -10.1, "lowest_empty": -4.57}, "HSE06-D3(BJ)": {"highest_filled": -11.23, "lowest_empty": -4.21}}, "dipole_e_Å": 0.5}, {"state": "the arriving gas", "is": "a molecule of SiCl₄", "lengths_Å": {"Si136–Cl137": 2.02}, "bonded_neighbours_Å": {"Si136": "Cl140 2.02, Cl137 2.02, Cl138 2.02, Cl139 2.02", "Cl137": "Si136 2.02"}, "bader_charges_e": {"Si136": 3.03, "Cl137": -0.76}, "homo_lumo_gap_eV": {"r²SCAN+rVV10": 7.08, "HSE06-D3(BJ)": 7.89}}, {"state": "the adsorbed complex", "is": "a minimum off the path, the lowest that was found with the gas whole, which may lie at another site", "energy_eV": -0.55, "lengths_Å": {"Si136–Cl137": 2.01, "Cl138–Zr14": 3.31, "Cl140–F118": 2.92}, "bonded_neighbours_Å": {"Zr14": "F63 1.92, F107 2.04, F117 2.04, F86 2.12, F100 2.18, F70 2.18, F72 2.24", "F118": "Zr5 1.87", "Si136": "Cl140 2.01, Cl137 2.01, Cl139 2.02, Cl138 2.04", "Cl137": "Si136 2.01", "Cl138": "Si136 2.04", "Cl140": "Si136 2.01"}, "bader_charges_e": {"Zr14": 2.9, "F118": -0.65, "Si136": 3.03, "Cl137": -0.75, "Cl138": -0.74, "Cl140": -0.74, "sum over the atoms from the gas": 0.05}, "gap_eV": {"r²SCAN+rVV10": 4.41, "HSE06-D3(BJ)": 5.43}, "dipole_e_Å": 0.7}, {"state": "the path's start", "is": "a minimum", "energy_eV": -0.44, "lengths_Å": {"Cl137–Zr17": 5.19, "Si136–F112": 4.08, "Si136–Cl137": 2.04, "F112–Zr17": 1.88}}, {"state": "the saddle", "is": "a saddle", "energy_eV": 0.42, "lengths_Å": {"Cl137–Zr17": 2.55, "Si136–F112": 1.76, "Si136–Cl137": 2.36, "F112–Zr17": 2.18}, "angles_deg": {"Si136–Cl137–Zr17": 89, "F112–Zr17–Cl137": 65, "Cl137–Si136–F112": 75, "Zr17–F112–Si136": 121}, "imaginary_wavenumber_per_cm": 53, "bonded_neighbours_Å": {"Zr17": "F49 1.96, F77 2.06, F70 2.08, F73 2.10, F61 2.11, F112 2.18, Cl137 2.55", "F112": "Si136 1.76, Zr17 2.18", "Si136": "F112 1.76, Cl139 2.05, Cl138 2.05, Cl140 2.07, Cl137 2.36", "Cl137": "Si136 2.36, Zr17 2.55"}, "bader_charges_e": {"Zr17": 2.85, "F112": -0.84, "Si136": 3.04, "Cl137": -0.64}, "gap_eV": {"r²SCAN+rVV10": 3.51, "HSE06-D3(BJ)": 4.57}, "dipole_e_Å": 0.44}, {"state": "the path's end", "is": "a minimum", "energy_eV": -0.68, "lengths_Å": {"Cl137–Zr17": 2.34, "Si136–F112": 1.57, "Si136–Cl137": 4.29, "F112–Zr17": 4.64}, "bonded_neighbours_Å": {"Zr17": "F49 1.98, F70 2.07, F61 2.08, F73 2.09, F77 2.10, Cl137 2.34", "F112": "Si136 1.57", "Si136": "F112 1.57, Cl138 2.00, Cl140 2.01, Cl139 2.04", "Cl137": "Zr17 2.34"}, "bader_charges_e": {"Zr17": 2.8, "F112": -0.85, "Si136": 3.14, "Cl137": -0.59}, "gap_eV": {"r²SCAN+rVV10": 4.41, "HSE06-D3(BJ)": 5.45}, "dipole_e_Å": 0.74}, {"state": "the surface after the step", "is": "a minimum", "lengths_Å": {"Cl137–Zr17": 2.33}, "bonded_neighbours_Å": {"Zr17": "F49 1.99, F70 2.06, F61 2.09, F73 2.09, F77 2.11, Cl137 2.33", "Cl137": "Zr17 2.33"}, "bader_charges_e": {"Zr17": 2.8, "Cl137": -0.58}, "gap_eV": {"r²SCAN+rVV10": 4.6, "HSE06-D3(BJ)": 5.64}, "band_edges_from_the_vacuum_eV": {"r²SCAN+rVV10": {"highest_filled": -9.15, "lowest_empty": -4.56}, "HSE06-D3(BJ)": {"highest_filled": -9.83, "lowest_empty": -4.19}}, "dipole_e_Å": 0.51}, {"state": "the leaving gas", "is": "a molecule of SiCl₃F", "lengths_Å": {"Si136–F112": 1.57}, "bonded_neighbours_Å": {"F112": "Si136 1.57", "Si136": "F112 1.57, Cl139 2.01, Cl138 2.01, Cl140 2.01"}, "bader_charges_e": {"F112": -0.86, "Si136": 3.14}, "homo_lumo_gap_eV": {"r²SCAN+rVV10": 7.46, "HSE06-D3(BJ)": 8.18}}]}, "structures": {"about": "Positions in Å of the reacting groups and the atoms that hold them, with the vacuum along +z. The minima and saddles are r²SCAN+rVV10's. The slab is periodic in its plane, so two bonded atoms may be printed a cell apart.", "the path's start": "Zr17 1.15 2.70 14.74; F49 -0.49 1.57 14.68; F61 -0.07 4.37 14.42; F70 2.49 1.14 14.52; F73 2.74 4.02 14.41; F77 0.91 2.78 12.64; F112 1.23 2.91 16.60; Si136 -0.40 6.42 17.89; Cl137 0.01 7.53 16.23; Cl138 -1.59 4.87 17.35; Cl139 1.33 5.73 18.65; Cl140 -1.36 7.58 19.22", "the saddle": "Zr17 1.14 2.70 14.81; F49 -0.51 1.64 14.76; F61 -0.10 4.35 14.37; F70 2.51 1.19 14.38; F73 2.74 4.00 14.41; F77 0.90 2.71 12.76; F112 1.46 1.52 16.61; Si136 2.14 2.24 18.06; Cl137 1.00 4.01 16.99; Cl138 1.79 0.47 19.02; Cl139 4.02 2.39 17.26; Cl140 2.18 3.46 19.73", "the path's end": "Zr17 1.14 2.72 14.75; F49 -0.47 1.57 14.68; F61 -0.09 4.37 14.45; F70 2.50 1.18 14.47; F73 2.73 4.03 14.39; F77 0.91 2.79 12.66; F112 2.09 -1.20 17.04; Si136 3.34 -0.82 17.90; Cl137 1.31 2.87 17.07; Cl138 4.43 -2.44 18.32; Cl139 4.46 0.48 16.79; Cl140 2.72 0.11 19.57"}, "run_times": ["search for a molecule's low forms with the learned potential OrbMol-v2, 2 runs (5 atoms): 13 to 18 s each on 8 vCPUs (AMD EPYC).", "search for the step's paths with the learned potential PET-MAD and D3(BJ) (140 atoms): 5,215 s on 16 vCPUs (AMD EPYC).", "r²SCAN+rVV10 relaxation, with the learned potential PET-MAD choosing the steps, 10 runs (135 to 140 atoms): 48 to 419 s each on 16 vCPUs (AMD EPYC, Intel Xeon).", "r²SCAN+rVV10 single point, with a search for lower electronic states, 13 runs (135 to 140 atoms): 111 to 499 s each on 16 vCPUs (AMD EPYC, Intel Xeon, Intel Xeon 6975P-C).", "r²SCAN+rVV10 relaxation of a molecule in the DFT code, with the learned potential PET-MAD choosing the steps, 3 runs (5 atoms): 16 to 25 s each on 8 vCPUs (AMD EPYC, Intel Xeon).", "r²SCAN+rVV10 single point of a molecule in the DFT code, with a search for lower electronic states, 5 runs (5 atoms): 22 to 35 s each on 8 vCPUs (AMD EPYC).", "r²SCAN+rVV10 search for saddles and their ends in the DFT code, with the learned potential PET-MAD choosing the steps (140 atoms): 1,334 s on 16 vCPUs (AMD EPYC).", "rev-vdW-DF2 single point of a molecule in the DFT code, with a search for lower electronic states, 4 runs (5 atoms): 15 to 28 s each on 8 vCPUs (AMD EPYC).", "RPBE single point of a molecule in the DFT code, with a search for lower electronic states, 4 runs (5 atoms): 8 to 13 s each on 8 vCPUs (AMD EPYC, Intel Xeon).", "HSE06-D3(BJ) single point of a molecule in the DFT code, with a search for lower electronic states, 4 runs (5 atoms): 16 to 31 s each on 8 vCPUs (AMD EPYC).", "ωB97M-V single point of a molecule in the DFT code, with a search for lower electronic states, 4 runs (5 atoms): 55 to 155 s each on 8 vCPUs (AMD EPYC, Intel Xeon).", "rev-vdW-DF2 single point, with a search for lower electronic states, 3 runs (135 atoms): 48 to 82 s each on 16 vCPUs (AMD EPYC, Intel Xeon).", "RPBE single point, with a search for lower electronic states, 3 runs (135 atoms): 36 to 67 s each on 16 vCPUs (AMD EPYC).", "HSE06-D3(BJ) single point, with a search for lower electronic states, 2 runs (135 atoms): 727 to 883 s each on 16 vCPUs (Intel Xeon).", "ωB97M-V single point, with a search for lower electronic states, 2 runs (135 atoms): 2,100 to 4,753 s each on 16 vCPUs (AMD EPYC, Intel Xeon).", "rev-vdW-DF2 single points on 4 structures in the DFT code, with a search for lower electronic states (140 atoms): 588 s on 16 vCPUs (Intel Xeon).", "RPBE single points on 4 structures in the DFT code, with a search for lower electronic states (140 atoms): 253 s on 16 vCPUs (Intel Xeon).", "HSE06-D3(BJ) single points on 4 structures in the DFT code, with a search for lower electronic states (140 atoms): 88 s on one H100.", "ωB97M-V single points on 4 structures in the DFT code, with a search for lower electronic states (140 atoms): 308 s on one H100.", "r²SCAN+rVV10 force constants by finite differences in the DFT code, 5 runs (135 to 140 atoms): 503 to 1,559 s each on 16 vCPUs (AMD EPYC, Intel Xeon, Intel Xeon 6975P-C).", "r²SCAN+rVV10 force constants by finite differences in the DFT code, 2 runs (5 atoms): 74 to 111 s each on 8 vCPUs (AMD EPYC).", "search for bound states with the learned potential PET-MAD and D3(BJ) (140 atoms): 462 s on 16 vCPUs (AMD EPYC).", "HSE06-D3(BJ) single point, with a search for lower electronic states (135 atoms): 21 s on one H200.", "ωB97M-V single point, with a search for lower electronic states (135 atoms): 58 s on one H100.", "search for low forms with the learned potential PET-MAD and D3(BJ) (135 atoms): 1,232 s on 16 vCPUs (Intel Xeon).", "r²SCAN+rVV10 relaxation of a molecule in the DFT code, with the learned potential OrbMol-v2 choosing the steps, 2 runs (5 atoms): 16 to 17 s each on 16 vCPUs (AMD EPYC)."]}